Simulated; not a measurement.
{"formula": "Pb2ScUS6", "space_group": "P2_1/c", "property": "magnetic ground state among collinear orders", "method": {"name": "r²SCAN", "program": "dft", "known_error": "On compounds of Ce, Yb and the actinides in our tests, it told rightly whether a magnet has a net moment or is an antiferromagnet in 29 of 41, and gave moments to 30 of 43 that have no magnetic order. Its competing phases and elements may have used any of our builds. Put on one zero, their energies agreed within 0.13 meV per atom in nine of ten, but about one magnetic run in fifty ended in another state."}, "notes": ["The moments are spins alone, and a site's is that within a sphere whose radius is about 0.4 of its atom's shortest bond.", "A label such as S1 counts that element's sites, in the structure's order.", "The values with spin–orbit coupling rest on a further run, with no atom moved and the spins started along c. All the others leave it out. A small change in an actinide's spin doesn't show that the coupling matters little.", "A partly filled 5f shell has several states in r²SCAN, and a calculation can end in one that is up to 0.1 eV per atom above the lowest, with another gap and another ranking of the magnetic orders.", "The moments on uranium are the spins alone, without the orbital moment, which opposes the spin and is usually as large or larger. The real moments on uranium, and their order, may be quite different, or they may vanish.", "r²SCAN puts the filled 5f levels of uranium too high and the empty ones too low, so the real gap may be much wider than r²SCAN's.", "With spin–orbit coupling a gap in r²SCAN is usually too narrow, so it needn't be nearer the real one than the gap without."], "caution": "Some of these results are doubtful; see the notes after them.", "structure": {"cell": {"a": 6.812, "b": 7.21, "c": 11.965, "beta": 124.16}, "sites": [["Pb", "4e", 0.2248, 0.0717, 0.7463], ["Sc", "2a", 0, 0, 0], ["U", "2d", 0.5, 0, 0.5], ["S", "4e", 0.1339, 0.1956, 0.4468], ["S", "4e", 0.2527, 0.6936, 0.4433], ["S", "4e", 0.3596, 0.0269, 0.2474]], "relaxed_in": "r²SCAN", "starting_structure": "a calculated one from the Alexandria database"}, "values": {"magnetic_order": "antiferromagnetic", "kind_of_order_is_decided_in_this_method": true, "net_moment_μB_per_formula_unit": 0.0, "site_moments_μB": {"U": [1.18, -1.18], "S1": [0.04, -0.04], "S2": [0.04, -0.04], "S3": [0.04, -0.04]}, "with_spin_orbit": {"sizes_of_spin_moments_μB": {"U": 1.07}}, "without_it_on_the_same_k_points": {"sizes_of_spin_moments_μB": {"U": 1.19}}, "list_of_orders": [{"order": "the ground state's order (spins opposed in all of the U–U pairs at 6.81 Å, none at 6.98 Å, all at 7.03 Å and none at 7.21 Å)", "energy_meV_per_magnetic_atom": -0.9}, {"order": "spins opposed in all of the U–U pairs at 6.81 Å, all at 6.98 Å, none at 7.03 Å and none at 7.21 Å", "energy_meV_per_magnetic_atom": -0.8}, {"order": "spins opposed in none of the U–U pairs at 6.81 Å, half at 6.98 Å, half at 7.03 Å and none at 7.21 Å", "energy_meV_per_magnetic_atom": -0.7}, {"order": "spins opposed in none of the U–U pairs at 6.81 Å, half at 6.98 Å, half at 7.03 Å and all at 7.21 Å", "energy_meV_per_magnetic_atom": -0.6}, {"order": "parallel spins", "energy_meV_per_magnetic_atom": 0}]}, "ground_state": {"method": "r²SCAN", "program": "dft", "energy_above_hull_meV_per_atom": 18}, "notes_on_the_results": {"notes": ["By their coarse meshes of k-points, the list's energies can be several meV off.", "The lowest orders that were compared lie within 1 meV per magnetic atom of each other, so in this method the crystal would order only below about 10 K, if at all, unless other pairs of spins couple more strongly.", "Spins are opposed in all of the U–U pairs at 6.81 Å and in none at 6.98 Å. The spins form alternating (100) layers, 5.6 Å apart. With its spins parallel, the net moment is 1.00 μB per formula unit, which counts the spin outside the spheres too.", "This is the lowest state found from nine collinear starts. The list's distances and energies, per U, are from rougher runs with fewer k-points, on the structure relaxed from parallel spins. With the full k-points, and relaxed only where that promised a gain, this state lies 0.6 meV per U below parallel spins. Relaxing this order promised next to no gain, so its structure is the one to which the parallel start relaxed. The list leaves out further states, from −0.3 up.", "The ground state's band edges weren't searched for again with spin–orbit coupling, so its gap with that may be too wide."]}}